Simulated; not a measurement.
{"formula": "Ca6PdSi2", "space_group": "P-62m", "property": "Bader charges", "method": {"name": "r²SCAN, with Bader's analysis of the density", "program": "our DFT code", "known_error": "In our tests on over 100 crystals, our DFT code's and VASP's mean charges of an element differed by 0.01 e in the median, and by about 0.3 e at most, in perchlorates, where our DFT code's match a calculation with all the electrons."}, "notes": ["Sites are numbered by element in the order of the structure's list, and are given only where an element's atoms differ by 0.05 e or more.", "A Bader charge is not an oxidation state: in a salt it's usually smaller, and in an alloy it also counts how the atoms share the space.", "Our own script averages the atoms' charges, and gives any maximum of the density on a bond between two like atoms of a non-metal or metalloid to those atoms.", "Electrons between the atoms, as in an electride, count as an atom's unless the density has a maximum there.", "The remaining notes are on the crystal's structure and ground state.", "r²SCAN can give a metal moments that are too large, or that the real one lacks, and can choose the wrong order."], "caution": "The crystal's structure or ground state is in some doubt; see the notes after the results.", "structure": {"cell": {"a": 7.943, "c": 4.533}, "sites": [["Ca", "3f", 0.4191, 0, 0], ["Ca", "3g", 0.7423, 0, 0.5], ["Pd", "1a", 0, 0, 0], ["Si", "2d", "1/3", "2/3", 0.5]], "relaxed_in": "r²SCAN", "starting_structure": "a calculated one from the Open Quantum Materials Database"}, "values": {"mean_charges_e": {"Ca": 1.28, "Pd": -2.67, "Si": -2.5}, "charges_of_unlike_sites_e": {"Ca1": 1.32, "Ca2": 1.23}, "mean_basin_volumes_Å3": {"Ca": 16.6, "Pd": 51.0, "Si": 48.7}}, "ground_state": {"method": "r²SCAN", "program": "our DFT code", "energy_above_hull_meV_per_atom": 105, "magnetic_order": "ferromagnetic", "kind_of_order_is_decided_in_this_method": false}, "notes_on_the_results": {"notes": ["The remaining notes are on the crystal's structure and ground state.", "The magnetic order is undecided, since the lowest states are too close to rank with confidence."]}, "run_times": {"this_property": ["Our DFT code, r²SCAN single point with Bader charges (18 atoms, 294 k-points, spin-polarised): 1.9 min on 16 vCPUs (AMD EPYC)."]}}